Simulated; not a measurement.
{"formula": "Ca2ScGaTe5", "space_group": "Cmc2_1", "property": "surface energy and band edges", "of": {"face": "(0 0 1)", "terminations": ["CaTe, with Te at 1.68 Å beneath it as cut", "Te, with Ca at 0.74 Å beneath it as cut"]}, "method": {"name": "r²SCAN+rVV10 on a slab", "program": "dft"}, "notes": ["The slab's two sides differ, so its energy and stress are their means, and any pair of numbers is in the order of the terminations.", "The slab is bare and stoichiometric. A learned potential (PET-OMat) chose its cut.", "The values leave out spin–orbit coupling.", "The remaining notes are on the crystal's structure and ground state.", "Without spin–orbit coupling, a narrow gap in r²SCAN+rVV10 of a compound of Sb, Te, Hg or Tl can be too wide as well as too narrow.", "With spin–orbit coupling a gap in r²SCAN+rVV10 is usually too narrow, so it needn't be nearer the real one than the gap without."], "caution": "Some of these results are doubtful; see the notes after them.", "structure": {"cell": {"a": 4.19, "b": 19.127, "c": 13.39}, "sites": [["Ca", "4a", 0, 0.119, 0], ["Ca", "4a", 0, 0.1279, 0.3561], ["Sc", "4a", 0, 0.2056, 0.6529], ["Ga", "4a", 0, 0.4397, 0.2441], ["Te", "4a", 0, 0.0466, 0.6273], ["Te", "4a", 0, 0.2903, 0.004], ["Te", "4a", 0, 0.3091, 0.3107], ["Te", "4a", 0, 0.3553, 0.6746], ["Te", "4a", 0, 0.4971, 0.9115]], "relaxed_in": "r²SCAN+rVV10", "starting_structure": "a calculated one from the Alexandria database", "slab": {"atoms": 36, "thickness_A": 26.8, "surface_cell": {"a": 4.19, "b": 9.79, "gamma": 77.6}}}, "values": {"mean_surface_energy_J_per_m2": null, "ionisation_energy_eV": null, "electron_affinity_eV": null}, "ground_state": {"method": "r²SCAN+rVV10", "program": "dft", "energy_above_hull_meV_per_atom": 53, "magnetic_order": "none"}, "notes_on_the_results": {"notes": ["As cut, the slab has an electric field inside, from a polar cut or from charge that passes between its sides, and it wasn't relaxed. Another termination of this face needn't have one. Such a field tilts a slab's levels, and makes its energy depend on its thickness. So its figures are unreliable, and none is given as a value.", "The cut breaks 15.0 Ca–Te (3.28 to 3.56 Å) bonds per nm², besides 2.5 Ca–Te (3.95 Å) contacts, for the two new faces together."], "on_the_method": {"known_error": "None applies, since it gives no value."}}, "run_times": {"this_property": ["The learned potential PET-OMat, first guess at the structure, which DFT may not use (18 atoms): 12 s on 4 vCPUs (AMD EPYC).", "The learned potential PET-OMat, screening and relaxations of candidate slabs, 4 runs (at most 128 atoms): from 38 s (1 face) to 6.0 min (15 faces) on 16 vCPUs (AMD EPYC), summing to 11 min.", "r²SCAN+rVV10 relaxation in a fixed cell, 9 runs (cell with vacuum): from 36 s (36 atoms, 12 k-points, 7 steps) to 8.2 min (90 atoms, 4 k-points, 6 steps) on 16 vCPUs, summing to 25 min.", "r²SCAN+rVV10 single point, 25 runs: from 10 s (18 atoms, 63 k-points) to 4.0 min (36 atoms, 78 k-points, cell with vacuum) on 16 vCPUs, summing to 38 min.", "r²SCAN+rVV10 single point with band energies, 5 runs: from 8 s (18 atoms, 60 k-points, bands at 1 k-point) to 26 min (144 atoms, 6 k-points, bands at 9 k-points, cell with vacuum) on 16 vCPUs, summing to 44 min.", "r²SCAN+rVV10 single point with band energies (18 atoms, 40 k-points, bands at 1 k-point): 79 s on 4 vCPUs (Intel Xeon).", "HSE06 single point (18 atoms, 40 k-points): 83 s on 32 vCPUs (Intel Xeon).", "HSE06 single point, 2 runs (36 atoms, 8 k-points, cell with vacuum): 1.9 to 5.2 min each on 16 vCPUs (Intel Xeon).", "Together these used 34 vCPU-hours.", "These runs were for 8 cuts of its faces together."]}}